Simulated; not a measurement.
{"formula": "CoCl2·H2O", "space_group": "Pna2_1", "property": "surface energy and band edges", "of": {"face": "(0 1 0)", "termination": "H, with O at 0.95 Å beneath it as cut"}, "method": {"name": "r²SCAN+U+rVV10 (U = 2.3 eV on Co) on a slab, with HSE06 for the band edges that are marked so", "program": "dft", "known_error": "Magnets with a gap are untested, and on ten faces of other crystals ionisation energies were on average 0.8 eV too low in r²SCAN and 0.4 eV off in HSE06, and up to 1.7 and 1.1 too low. No slab in those tests had a U."}, "notes": ["The slab was started in the crystal's magnetic order, and no other was tried at the face.", "The band edges are the crystal's own, and leave out the face's states in the gap.", "Layers, chains or molecules can stay where the learned potential left them, with forces under the limit, so the outer atoms' moves are unsure.", "The moments are sizes, for each element's outermost atoms, however deep those lie. Each is within a sphere whose radius is about 0.4 of its atom's shortest bond, so a change in that bond at the face changes the value by that alone.", "The cut breaks only long contacts, 6.5 H–Cl (2.21 Å) per nm², for the two new faces together.", "In the slab's middle, the orbitals that have a U started from the crystal's own filling. Near its faces they went on from a thinner slab's, which had started from that too. The free atoms were slightly shaken. The outer ions' other fillings weren't searched, and one may lie lower.", "The slab is bare and stoichiometric. A learned potential (PET-OMat) chose its cut and starting positions, from which r²SCAN+U+rVV10 relaxed it, with its middle held. A reconstruction may have been missed.", "The remaining notes are on the crystal's structure and ground state.", "In our tests on five chlorides and bromides, the gap in r²SCAN with a U was up to 1.5 eV too narrow.", "r²SCAN+U+rVV10 can choose the wrong magnetic order, or give one to a crystal that really has none.", "With a U, an order of the d orbitals can distort a crystal far more than it really does."], "caution": "Some of these results are doubtful; see the notes after them.", "values": {"surface_energy_J_per_m2": 0.21, "ionisation_energy_eV": 6.83, "electron_affinity_eV": 3.62, "ionisation_energy_hse06_eV": 7.33, "electron_affinity_hse06_eV": 3.02, "gap_at_face_eV": 3.06, "filled_surface_states_above_valence_top_eV": 0.15, "tensile_surface_stress_averaged_over_directions_N_per_m": 0.1, "outer_atoms_move_out_from_slab_middle_A": {"H": -0.36}, "moment_within_spheres_of_topmost_atoms_μB": {"Co": 2.59}, "their_moment_within_spheres_in_the_crystal_μB": {"Co": 2.55}}, "structure": {"cell": {"a": 8.766, "b": 11.14, "c": 3.503}, "sites": [["Co", "4a", 0.179, 0.0206, 0], ["O", "4a", 0.1646, 0.6513, 0.4928], ["H", "4a", 0.0549, 0.6402, 0.5158], ["H", "4a", 0.1899, 0.7362, 0.5119], ["Cl", "4a", 0.0316, 0.1281, 0.4977], ["Cl", "4a", 0.1892, 0.4101, 0.0025]], "relaxed_in": "r²SCAN+U+rVV10 (U = 2.3 eV on Co)", "starting_structure": "a measured one from the Crystallography Open Database", "slab": {"atoms": 48, "thickness_A": 22.3, "surface_cell": {"a": 3.5, "b": 8.77, "gamma": 90.0}}}, "ground_state": {"method": "r²SCAN+U+rVV10", "program": "dft", "energy_above_hull_meV_per_atom": 0, "magnetic_order": "antiferromagnetic"}, "notes_on_the_results": {"notes": ["In HSE06 the crystal and the slab may have their open shells in different states, so its band edges are less sure.", "Another cut of this face gives 0.44 J/m², as the mean of its two sides.", "The remaining notes are on the crystal's structure and ground state.", "The crystal's relaxation began in space group Pnma with 24 atoms in the primitive cell, and didn't keep that symmetry."]}, "run_times": {"this_property": ["The learned potential PET-OMat, first guess at the structure, which DFT may not use (24 atoms): 9 s on 4 vCPUs (Intel Xeon).", "The learned potential PET-OMat, screening and relaxations of candidate slabs, 3 runs (at most 96 atoms): from 2.9 min (1 face) to 8.1 min (13 faces) on 16 vCPUs, summing to 17 min.", "r²SCAN+U+rVV10 single point, 15 runs (spin-polarised): from 12 s (24 atoms, 18 k-points, cell with vacuum) to 4.6 min (72 atoms, 12 k-points, cell with vacuum) on 16 vCPUs, summing to 16 min.", "r²SCAN+U+rVV10 relaxation in a fixed cell, 10 runs (spin-polarised): from 57 s (48 atoms, 10 k-points, cell with vacuum, 7 steps) to 17 min (72 atoms, 10 k-points, cell with vacuum, 15 steps) on 16 vCPUs, summing to 51 min.", "r²SCAN+U+rVV10 single point with band energies, 5 runs (spin-polarised): from 12 s (24 atoms, 24 k-points, bands at 1 k-point) to 7.0 min (72 atoms, 12 k-points, bands at 29 k-points, cell with vacuum) on 16 vCPUs (Intel Xeon), summing to 15 min.", "HSE06 single point with band energies (24 atoms, 24 k-points, bands at 2 k-points, spin-polarised): 2.5 min on 16 vCPUs (Intel Xeon).", "HSE06 single point, 3 runs (spin-polarised, cell with vacuum): from 3.2 min (24 atoms, 8 k-points) to 9.2 min (48 atoms, 4 k-points) on 16 vCPUs (Intel Xeon), summing to 16 min.", "Together these used 31 vCPU-hours.", "These runs were for 4 cuts of its faces together."]}}